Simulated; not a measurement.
{"formula": "CoFeF6", "space_group": "P-1", "property": "band gap and magnetic moments under pressure", "method": {"name": "r²SCAN+U (U = 2.3 eV on Co and 2.5 eV on Fe), from cells of slightly less and more volume with the shape and atoms relaxed, at 0 K", "program": "dft", "known_error": "In our tests of r²SCAN on nine mostly stiff crystals without moments, the gap's dE/d ln V was on average 1.0 eV from the measured one and its dE/dP 7 meV per GPa, though a soft crystal's error per GPa can be many times that, and those tests say nothing of a magnet's slopes."}, "notes": ["The remaining notes are on the crystal's structure and ground state.", "In our tests on five chlorides and bromides, the gap in r²SCAN with a U was up to 1.5 eV too narrow. We have tested no fluoride, whose gap may be several eV too narrow.", "r²SCAN+U can choose the wrong magnetic order, or give one to a crystal that really has none.", "With a U, an order of the d orbitals can distort a crystal far more than it really does."], "structure": {"cell": {"a": 5.015, "b": 5.047, "c": 5.318, "alpha": 62.34, "beta": 62.09, "gamma": 60.72}, "sites": [["Co", "1a", 0, 0, 0], ["Fe", "1h", 0.5, 0.5, 0.5], ["F", "2i", 0.1357, 0.3572, 0.7534], ["F", "2i", 0.2448, 0.8586, 0.2522], ["F", "2i", 0.3641, 0.7505, 0.7486]], "relaxed_in": "r²SCAN+U (U = 2.3 eV on Co and 2.5 eV on Fe)", "starting_structure": "a calculated one from the Open Quantum Materials Database"}, "values": {"gap_slope_with_pressure_meV_per_GPa": null, "gap_slope_with_log_volume_eV": null, "least_direct_gap_slope_with_log_volume_eV": null, "log_moment_slope_with_log_volume": null, "hydrostatic_bulk_modulus_GPa": null}, "ground_state": {"method": "r²SCAN+U", "program": "dft", "energy_above_hull_meV_per_atom": 2, "band_gap_eV": 2.28, "magnetic_order": "ferrimagnetic"}, "notes_on_the_results": {"notes": ["Under pressure the cell has a strain that costs next to nothing, so no slope is given.", "The remaining notes are on the crystal's structure and ground state.", "The crystal's relaxation began in space group R-3 with 8 atoms in the primitive cell, and didn't keep that symmetry."]}, "run_times": {"this_property": ["r²SCAN+U relaxation in a fixed cell, 7 runs (8 atoms, 448 k-points, spin-polarised): from 17 s (1 step) to 4.3 min (17 steps) on 16 vCPUs (AMD EPYC), summing to 12 min."]}}